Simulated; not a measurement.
{"formula": "Rb2CdBr4", "space_group": "P2_1/m", "property": "effective masses", "method": {"name": "r²SCAN+rVV10 without spin–orbit coupling or phonons, as the bare bands' conductivity masses, averaged over each edge's carriers at 300 K", "program": "The DFT code and BoltzTraP2 26.3.1", "known_error": "In our tests against HSE06 with spin–orbit coupling, r²SCAN's mean masses were 8% off for the electrons of 12 semiconductors and 13% off for the holes of nine, which were mostly too light."}, "notes": ["A carrier's mass is the harmonic mean over directions.", "The distance to the next band is the least at one k-point, among the states within 0.1 eV of the edge.", "The remaining notes are on the crystal's structure and ground state.", "The gap of a halide in r²SCAN+rVV10 is typically 25 to 35% too narrow, by our tests."], "caution": "The crystal's structure or ground state is in some doubt; see the notes after the results.", "structure": {"cell": {"a": 7.568, "b": 7.536, "c": 9.487, "beta": 109.01}, "sites": [["Rb", "2e", 0.2139, 0.25, 0.052], ["Rb", "2e", 0.2678, 0.25, 0.5697], ["Cd", "2e", 0.7766, 0.25, 0.2036], ["Br", "2e", 0.5781, 0.25, 0.3791], ["Br", "2e", 0.5926, 0.25, 0.9197], ["Br", "4f", -0.0144, 0.0115, 0.7341]], "relaxed_in": "r²SCAN+rVV10", "starting_structure": "a calculated one from the Open Quantum Materials Database"}, "values": {"electron_mass_mₑ": 0.44, "electron_masses_by_direction_mₑ": {"along b": 0.42, "at 5° from c": 0.43, "at 5° from the normal to the bc plane": 0.48}, "electron_density_of_states_mass_mₑ": 0.43, "effective_density_of_conduction_states_at_300_K_per_cm3": 7.1e+18, "conduction_bottom_at": "Γ", "distance_to_the_next_conduction_band_eV": 1.0, "hole_mass_mₑ": 1.2, "hole_masses_by_direction_mₑ": {"along b": 0.42, "at 2° from a": 16, "at 2° from the normal to the ab plane": 39}, "hole_density_of_states_mass_mₑ": 3.6, "effective_density_of_valence_states_at_300_K_per_cm3": 1.7e+20, "valence_top_at": "Γ", "distance_to_the_next_valence_band_eV": 0.0}, "ground_state": {"method": "r²SCAN+rVV10", "program": "dft", "energy_above_hull_meV_per_atom": 37, "magnetic_order": "none"}, "notes_on_the_results": {"notes": ["The remaining notes are on the crystal's structure and ground state.", "Another structure of this formula, one built by analogy with a form of Rb₂CdCl₄, in space group I4/mmm, lies 6 meV per atom below the crystal."]}, "run_times": {"this_property": ["r²SCAN+rVV10 single point with band energies, 6 runs (14 atoms, 3×3×3 k-mesh): from 8 s (bands at 198 k-points) to 42 s (bands at 320 k-points) on 16 vCPUs, summing to 1.9 min.", "BoltzTraP2, band interpolation and Boltzmann transport (14 atoms, 6 bands, 711 irreducible k-points): 22 s on 4 vCPUs (Intel Xeon).", "Together these used 32 vCPU-minutes."]}}